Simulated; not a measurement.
{"formula": "AgGaCl5", "space_group": "C2/c", "property": "magnetic ground state among collinear orders", "method": {"name": "r²SCAN+rVV10", "program": "dft", "known_error": "On insulators without a U in our tests, it told rightly whether a magnet has a net moment or is an antiferromagnet in 124 of 135, missed measured ordered moments by 0.4 μB on average, and gave an order to 9 of 22 that really have none. Its competing phases and elements may have used any of our builds. Put on one zero, their energies agreed within 0.13 meV per atom in nine of ten, but about one magnetic run in fifty ended in another state."}, "notes": ["The moments are spins alone, and a site's is that within a sphere whose radius is about 0.4 of its atom's shortest bond.", "A label such as Cl2 counts that element's sites, in the structure's order."], "caution": "Some of these results are doubtful; see the notes after them.", "values": {"magnetic_order": "antiferromagnetic", "kind_of_order_is_decided_in_this_method": true, "net_moment_μB_per_formula_unit": 0.0, "site_moments_μB": {"Ag": [0.29, -0.29], "Cl2": [0.07, -0.07]}, "list_of_orders": [{"order": "the ground state's order (spins opposed in all of the Ag–Ag pairs at 4.36 Å and all at 6.81 Å)", "energy_meV_per_magnetic_atom": -29}, {"order": "spins opposed in all of the Ag–Ag pairs at 4.36 Å and none at 6.81 Å", "energy_meV_per_magnetic_atom": -27}, {"order": "spins opposed in half of the Ag–Ag pairs at 4.36 Å and all at 6.81 Å", "energy_meV_per_magnetic_atom": -10.1}, {"order": "spins opposed in half of the Ag–Ag pairs at 4.36 Å and none at 6.81 Å", "energy_meV_per_magnetic_atom": -8.5}, {"order": "no moments", "energy_meV_per_magnetic_atom": 0}]}, "structure": {"cell": {"a": 9.111, "b": 10.122, "c": 8.675, "beta": 111.23}, "sites": [["Ag", "4a", 0, 0, 0], ["Ga", "4e", 0, 0.3286, 0.25], ["Cl", "4e", 0, 0.8942, 0.25], ["Cl", "8f", 0.1415, 0.2025, 0.1466], ["Cl", "8f", 0.1669, 0.4391, 0.4493]], "relaxed_in": "r²SCAN+rVV10", "starting_structure": "a calculated one from the Alexandria database"}, "ground_state": {"method": "r²SCAN+rVV10", "program": "dft", "energy_above_hull_meV_per_atom": 13}, "notes_on_the_results": {"notes": ["By their coarse meshes of k-points, the list's energies can be several meV off.", "Spins are opposed in all of the Ag–Ag pairs at 4.34 Å. The spins form alternating (1 0 −1) layers, 3.7 Å apart.", "This is the lowest state found from seven collinear starts. The list's distances and energies, per Ag, are from rougher runs with fewer k-points, on the structure relaxed from parallel spins. With the two compared states relaxed and with the full k-points, this state lies 31 meV per Ag below the state without moments. In the list, the state at 0 is a metal.", "In r²SCAN+rVV10, a gap as narrow as this crystal's is often half the real one, or less."]}}